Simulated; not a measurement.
{"formula": "SrV2SbO8", "space_group": "C2/m", "property": "band gap", "method": {"name": "HSE06, without phonons or spin–orbit coupling", "program": "dft", "known_error": "In our tests HSE06 closed several narrow gaps, of up to 0.3 eV, and an optical one of 0.75 eV. A zero can also be false where the real crystal has a lower symmetry."}, "notes": ["No moments were allowed, so a gap that needs them would be missed.", "The calculation keeps the crystal's symmetry, so it could miss a gap that needs orbitals or charges to order, or atoms to pair."], "caution": "The crystal's structure or ground state is in some doubt; see the notes after the results.", "structure": {"cell": {"a": 8.501, "b": 5.759, "c": 7.354, "beta": 92.59}, "sites": [["Sr", "2a", 0, 0, 0], ["V", "4i", 0.3732, 0, 0.723], ["Sb", "2c", 0, 0, 0.5], ["O", "4i", 0.2358, 0, 0.5433], ["O", "4i", 0.2912, 0, 0.922], ["O", "8j", 0.0164, 0.2412, 0.2953]], "relaxed_in": "r²SCAN+U (U = 1 eV on V)", "starting_structure": "a calculated one from the Alexandria database"}, "values": {"band_gap_eV": 0.0, "band_gap_with_spin_orbit_eV": null}, "ground_state": {"method": "r²SCAN+U", "program": "dft", "energy_above_hull_meV_per_atom": 86, "band_gap_eV": 0.0, "band_gap_with_spin_orbit_eV": 0.0, "magnetic_order": "none"}, "notes_on_the_results": {"notes": ["HSE06 with spin–orbit coupling wasn't run.", "The remaining notes are on the crystal's structure and ground state.", "The ground state's Fermi level lies about 0.3 eV above a gap of about 3.0 eV, with 1 electron between them for every 12 atoms.", "The crystal comes out as a metal with its U, which suits insulators: a U favours moments, and an order of charges or orbitals that would open a gap can be missed."]}, "run_times": {"this_property": ["HSE06 single point, 2 runs (12 atoms, 108 k-points): 12 to 23 s each on 16 vCPUs (AMD EPYC)."]}}